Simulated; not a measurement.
{"series": "Loss of CH2Ph from M(CH2Ph)(NMe2)3 as a radical, in the gas", "what_changes": "the central atom, M", "about": "These values are gathered from the members' own records, and the series may have further members that aren't given here. A pair of members is compared in the methods that have both. The methods disagree on it if two put it in opposite orders, each by more than any stated margin, and it's otherwise too close to tell if one is within that margin. Signs are counted likewise. A percentage is null where the mean size is within the margin. Agreement between methods doesn't show that they're right.", "quantities": [{"quantity": "the reaction's enthalpy at 298 K, in kJ/mol", "methods_and_checks": [{"for": ["Ti(CH2Ph)(NMe2)3", "Zr(CH2Ph)(NMe2)3", "Hf(CH2Ph)(NMe2)3"], "about": "Single points, in Gaussian bases, on PBE0-D3(BJ) structures, with shared vibrational and spin–orbit terms. CCSD(T) is in a triple-zeta basis, with MP2's correction to quadruple zeta. A member may never have been made. The check that follows covers only the members that are marked as within it. On 30 measured transition metals' bond enthalpies (nearly all to F, Cl or methyl, and none of them to Zr or Hf), ωB97M-V is off by a mean of 18 kJ/mol (4.8%), and passes the marks that were set beforehand."}, {"for": ["Si(CH2Ph)(NMe2)3"], "about": "Single points, in Gaussian bases, on PBE0-D3(BJ) structures, with shared vibrational and spin–orbit terms. CCSD(T) is in a triple-zeta basis, with MP2's correction to quadruple zeta. A member may never have been made. The check that follows covers only the members that are marked as within it. On 36 measured main-group bond enthalpies (nearly all to H, halogens or alkyls, and none of them to Ga or In), ωB97M-V is off by a mean of 10 kJ/mol (3.1%), and passes the marks that were set beforehand."}], "members": [{"member": "Ti(CH2Ph)(NMe2)3", "note": "It's within the check. ωB97M-V's reaction energy is 27 kJ/mol below CCSD(T)'s 267 (both electronic), so the main value is unsure.", "ωB97M-V": 231.2, "PBE0-D3(BJ)": 230.2, "r²SCAN-D4": 234.3, "ωB97M(2)": 254.5, "CCSD(T)": 258.4}, {"member": "Zr(CH2Ph)(NMe2)3", "ωB97M-V": 283.3, "PBE0-D3(BJ)": 267.3, "r²SCAN-D4": 254.6, "ωB97M(2)": 284.4, "CCSD(T)": 281.1}, {"member": "Hf(CH2Ph)(NMe2)3", "ωB97M-V": 307.9, "PBE0-D3(BJ)": 288.5, "r²SCAN-D4": 274.1, "ωB97M(2)": 310.2, "CCSD(T)": 302.2}, {"member": "Si(CH2Ph)(NMe2)3", "note": "It's within the check.", "ωB97M-V": 348.0, "PBE0-D3(BJ)": 318.6, "r²SCAN-D4": 296.5, "ωB97M(2)": 345.5, "CCSD(T)": 338.2}], "agreement": {"margin": 4.0, "all methods": {"on_each_member's_sign": {"agree": 4, "disagree": 0}, "on_each_pair's_order": {"agree": 6, "disagree": 0}}, "PBE0-D3(BJ) against ωB97M-V": {"on_each_member's_sign": {"agree": 4, "disagree": 0}, "on_each_pair's_order": {"agree": 6, "disagree": 0}, "mean_difference": -16.4, "mean_absolute_difference_as_percent_of_the_mean_size": 5.6, "mean_absolute_difference_in_changes_between_members_as_percent_of_their_mean_size": 23.6}, "r²SCAN-D4 against ωB97M-V": {"on_each_member's_sign": {"agree": 4, "disagree": 0}, "on_each_pair's_order": {"agree": 6, "disagree": 0}, "mean_difference": -27.7, "mean_absolute_difference_as_percent_of_the_mean_size": 10.0, "mean_absolute_difference_in_changes_between_members_as_percent_of_their_mean_size": 45.0}, "ωB97M(2) against ωB97M-V": {"on_each_member's_sign": {"agree": 4, "disagree": 0}, "on_each_pair's_order": {"agree": 6, "disagree": 0}, "mean_difference": 6.05, "mean_absolute_difference_as_percent_of_the_mean_size": 2.5, "mean_absolute_difference_in_changes_between_members_as_percent_of_their_mean_size": 21.0}, "CCSD(T) against ωB97M-V": {"on_each_member's_sign": {"agree": 4, "disagree": 0}, "on_each_pair's_order": {"agree": 6, "disagree": 0}, "mean_difference": 2.38, "mean_absolute_difference_as_percent_of_the_mean_size": 3.8, "mean_absolute_difference_in_changes_between_members_as_percent_of_their_mean_size": 30.5}}}, {"quantity": "the length of the bond that breaks, in Å", "methods_and_checks": ["Relaxed in PBE0-D3(BJ), in the DFT code. On 33 measured gas-phase bond lengths, PBE0-D3(BJ) is off by a mean of 0.009 Å (0.5%), and passes the marks that were set beforehand."], "members": [{"member": "Ti(CH2Ph)(NMe2)3", "PBE0-D3(BJ)": 2.139}, {"member": "Zr(CH2Ph)(NMe2)3", "PBE0-D3(BJ)": 2.297}, {"member": "Hf(CH2Ph)(NMe2)3", "PBE0-D3(BJ)": 2.268}, {"member": "Si(CH2Ph)(NMe2)3", "PBE0-D3(BJ)": 1.892}]}]}